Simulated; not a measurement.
{"formula": "Pr2CuO4", "space_group": "Cmce", "property": "relaxed structure and formation energy", "method": {"name": "r²SCAN", "program": "our DFT code", "known_error": "On compounds of trivalent lanthanides with 4f in the core in our tests, it missed measured volumes by 1.5% and five formation enthalpies by 0.1 eV per atom on average. Its competing phases and elements may have used one too. Put on one zero, their energies agreed within 0.13 meV per atom in nine of ten, but about one magnetic run in fifty ended in another state."}, "notes": ["A learned potential took the relaxation's first steps, and DFT finished it. No distortion of lower symmetry was looked for, except any that an order of spins or orbitals brings, so the crystal may be unstable against one.", "The hull is built from a list of measured and predicted phases of these elements, in the same method. Most of those were relaxed by a learned potential and then loosely by DFT, which in a few left the potential's cell as it was.", "A label such as O1 counts that element's sites, in the structure's order.", "The formation energy is relative to double hcp Pr, fcc Cu and O₂ molecules.", "A real form can lie above another if it is made at high pressure or temperature. DFT can also misrank two forms, as r²SCAN puts rutile above anatase, and hcp Co above bcc.", "Pr is calculated as trivalent, with its 4f electrons held in the core, so their moment and levels are left out. Its PAW file is pslibrary's, regenerated with an added f projector that was set by agreement with VASP.", "r²SCAN can choose the wrong magnetic order, or give one to a crystal that really has none."], "caution": "Some of these results are doubtful; see the notes after them.", "structure": {"cell": {"a": 5.263, "b": 13.001, "c": 5.446}, "sites": [["Pr", "8f", 0, 0.1382, 0.4875], ["Cu", "4a", 0, 0, 0], ["O", "8e", 0.25, 0.4884, 0.25], ["O", "8f", 0, 0.1843, 0.0537]], "relaxed_in": "r²SCAN", "before_relaxation": {"source": "a calculated one from the Materials Project", "space_group": "Cmce", "cell": {"a": 5.281, "b": 12.95, "c": 5.583}, "sites": [["Pr", "8f", 0, 0.1387, 0.4834], ["Cu", "4a", 0, 0, 0], ["O", "8e", 0.25, 0.4849, 0.25], ["O", "8f", 0, 0.186, 0.0685]]}}, "values": {"formation_energy_eV_per_atom": -2.749, "energy_above_hull_meV_per_atom": 28, "band_gap_eV": 0.92, "gap_is_direct": false, "least_direct_gap_eV": 1.0, "density_g_per_cm3": 7.3, "volume_Å3_per_atom": 13.31, "magnetic_order_without_4f_moments": "antiferromagnetic", "kind_of_order_is_decided_in_this_method": true, "net_moment_without_4f_moments_μB_per_formula_unit": 0.0, "dimensions_of_bonding": 3, "is_polar": false, "nearest_neighbours_Å": {"Cu–O": 1.9, "Pr–O": 2.34}, "neighbours": {"Pr": "9 O (8 at 2.34 to 2.71 and 1 at 3.14 Å)", "Cu": "6 O (4 at 1.90 and 2 at 2.41 Å) [CuO₆ octahedron, uneven bonds]", "O1": "2 Cu at 1.90 Å (171° apart) and 4 Pr (2 at 2.55 and 2 at 2.68 Å)", "O2": "5 Pr (4 at 2.34 to 2.71 and 1 at 3.14 Å) and 1 Cu at 2.41 Å"}, "shortest_distances_of_other_pairs_Å": {"Pr–Cu": 3.19, "Pr–Pr": 3.6, "Cu–Cu": 3.79}, "lowest_mixture_of_other_formulas": [{"formula": "Pr4CuO7", "space_group": "C2/m", "share_of_atoms": 0.857, "formation_energy_eV_per_atom": -3.097, "structure_is_from": "Alexandria"}, {"formula": "CuO", "space_group": "C2/c", "share_of_atoms": 0.143, "formation_energy_eV_per_atom": -0.771, "structure_is_from": "the Materials Project"}], "energy_above_that_mixture_meV_per_atom": 16}, "measured": ["Measured on Pr2CuO4 (I4/mmm): volume 13.69 Å³/atom (diffraction)."], "notes_on_the_results": {"notes": ["Through its 9 O, Pr shares faces with 5 Pr and 4 Cu, edges with 4 Pr, and corners with 8 Pr and 1 Cu. Through its 6 O, Cu shares faces with 8 Pr, and corners with 2 Pr and 4 Cu (Cu–O–Cu 171°).", "The crystal lies 28 meV per atom above another structure of this formula, a measured one (COD 1539848) in space group I4/mmm. That structure has a formation energy of −2.778 eV per atom and 14.0 Å³ per atom, and is listed with 7 atoms in its primitive cell. On its own mesh of k-points, that structure's gap is 0.3 eV in r²SCAN (a full calculation may find another magnetic order, and a gap that differs by about 1 eV).", "The relaxed crystal is itself among the listed phases, one from the Materials Project, and the Materials Project or the COD lists a sample in its space group.", "Holding 4f in the core leaves false steps in formation energy from one lanthanide to the next. In our tests against measurement, and relative to La₂O₃, the sesquioxides in plain r²SCAN are bound too weakly by 0.4 eV for each Pr, 0.25 for Nd and 0.1 for Sm, and too strongly by up to 0.1 for Tb to Er and 0.2 for Tm. Gd's and Lu's, with 4f in the valence, are 0.15 and 0.2 too weak on that scale. The steps are smaller in alloys. The energy above the hull mostly cancels these steps. A frozen 4f shell overstates the lanthanides' contraction. In our r²SCAN tests against measured cells, insulators' volumes were typically 2% too large with Pr or Nd and 1 to 2% too small with Dy to Tm, against 0.5% too large with Y, La or Lu. Pr's filled 4f level can really lie above the anions' bands, and narrow the gap greatly.", "The band gap is indirect, from a point near k = (0.15, 1, 0.5) to a point near k = (0.5, 0, 0.5). The least direct gap lies at a point near k = (0.53, 0.08, 0.5). Here k is in the reciprocal axes of the conventional cell.", "Without a U, the gap in r²SCAN of a compound with moments on an open d shell can be several times too narrow."]}, "run_times": {"relaxation_and_ground_state": ["Our DFT code, r²SCAN single point, 3 runs (14 atoms): from 14 s (48 k-points, spin-polarised) to 22 s (160 k-points, spin-polarised, light settings) on 4 vCPUs (AMD EPYC), summing to 51 s.", "Our DFT code, r²SCAN single point, 12 runs (spin-polarised): from 9 s (14 atoms, 160 k-points, light settings) to 37 s (28 atoms, 96 k-points, light settings) on 16 vCPUs (AMD EPYC), summing to 4.0 min.", "Our DFT code, r²SCAN relaxation, 3 runs (14 atoms, spin-polarised, 6 steps): from 24 s (200 k-points) to 39 s (480 k-points) on 16 vCPUs, summing to 92 s.", "Our DFT code, r²SCAN single point with band energies, 3 runs (14 atoms, 200 k-points, spin-polarised): from 13 s (bands at 23 k-points) to 28 s (bands at 181 k-points) on 16 vCPUs (AMD EPYC), summing to 59 s.", "Together these used 1.8 vCPU-hours."]}}